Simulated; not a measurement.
{"formula": "HgSe", "space_group": "P3_221", "property": "core-level shift in X-ray photoemission", "of": {"line": "Hg 4f", "reference": "mercury, in space group 166"}, "method": {"name": "r²SCAN without spin–orbit coupling, with a core electron taken out of one atom in a supercell of 54 atoms, and the valence electrons relaxed (ΔSCF). Our own script subtracts the reference crystal's result", "program": "VASP 6.6.1, with our DFT code and pydefect 0.10.1 for a charged supercell's images", "known_error": "In our tests on 31 lines of mostly covalent crystals with a gap and no oxygen or halogen, it missed the measured shifts by 0.3 eV on average, usually too high, and by about 0.9 in diamond, AlN and ZnS, while in ionic oxides most shifts were about 1 eV too high."}, "notes": ["The hole leaves the supercell charged. The screening part includes a correction of +0.18 eV for its periodic images, with the electrons' permittivity of 9.3 to 11.8 that our DFT code gives in r²SCAN.", "Counted from the valence band's top, as the known error's measurements of such crystals are too, a shift tells as much of that top as of the atom's charge. Counted from the Fermi level, as most spectra are, the line would lie higher by up to that top's real distance from the conduction band. The top is r²SCAN's, whose error differs between kinds of state, so a small shift between two crystals with unlike tops may be the functional's.", "A positive shift is a higher binding energy than the reference's. The initial-state part is from the level's depth in the ground state, and the screening part is positive where the hole is screened less well than in the reference. Satellites, vibrations and surfaces are left out.", "The level's depth is from the crystal's own cell, and the screening part from two runs of the supercell with the same settings, with the hole and without. There the hole's atom is a species of its own, and the others may have softer PAW files.", "The reference was calculated at its measured structure.", "The remaining notes are on the crystal's structure and ground state.", "Without spin–orbit coupling, a narrow gap in r²SCAN+rVV10 of a compound of Sb, Te, Hg or Tl can be too wide as well as too narrow."], "values": {"binding_energy_from_the_valence_band_top_eV": 99.71, "binding_energy_shift_eV": -0.19, "initial_state_part_eV": -0.76, "screening_part_eV": 0.56, "counted_from": "the valence band's top", "reference_counted_from": "the Fermi level"}, "structure": {"cell": {"a": 4.299, "c": 9.793}, "sites": [["Hg", "3a", 0.3041, 0, "2/3"], ["Se", "3b", 0.4857, 0, "1/6"]], "relaxed_in": "r²SCAN+rVV10", "starting_structure": "a calculated one from the Materials Project"}, "ground_state": {"method": "r²SCAN+rVV10", "program": "our DFT code", "energy_above_hull_meV_per_atom": 0, "magnetic_order": "none"}, "run_times": {"this_property": ["Our DFT code, r²SCAN DFPT permittivity and Born charges with their ground state (6 atoms, 243 k-points, further k-points of its own for the field's response): 16 s on 16 vCPUs (AMD EPYC).", "pydefect, image-charge correction: 2 s on 4 vCPUs (AMD EPYC).", "Its runs, timed or not, include those on its reference."]}}